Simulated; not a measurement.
{"formula": "Fr2IF", "space_group": "P4/nmm", "property": "refractive index and optical absorption", "method": {"name": "r²SCAN with spin–orbit coupling, by independent particles, with the shift that would give HSE06's gap without the coupling, and without excitons, local fields or phonons", "program": "dft", "known_error": "In our tests it missed 15 measured gaps of compounds of Tl, Pb or Bi by 0.4 eV on average, mostly too low, and eight refractive indices were 4% too high."}, "notes": ["Each transition is smeared by 0.1 eV, which limits how well an onset is placed.", "The onsets rest on HSE06's gap, which is too narrow in such halides, and leave out excitons, which lower a real edge and so take back part of that error. In our tests on five, that gap lay from 1.5 eV under the measured edge of absorption to 0.3 above it.", "The remaining notes are on the crystal's structure and ground state.", "Nearly all the compounds of Fr from which the hull is built are copies of like elements' compounds, so a missing competing phase is likelier than usual.", "The gap of a halide in r²SCAN+rVV10 is typically 25 to 35% too narrow, by our tests.", "With spin–orbit coupling a gap in r²SCAN+rVV10 is usually too narrow, so it needn't be nearer the real one than the gap without."], "values": {"refractive_index_at_long_wavelengths": 1.71, "electronic_permittivity": 2.94, "refractive_index_at_589_nm": 1.75, "refractive_index_at_589_nm_by_polarisation": {"across c": 1.75, "along c": 1.74}, "birefringence_at_long_wavelengths": 0.012, "birefringence_at_589_nm": 0.014, "abbe_number": 29, "onset_of_direct_absorption_at_1_per_μm_eV": 4.39, "onset_above_band_gap_eV": 0.08, "onset_of_direct_absorption_at_10_per_μm_eV": 5.42, "direct_absorption_at_589_nm_per_μm": 0, "efficiency_of_an_ideal_solar_cell_0.5_μm_thick_by_direct_absorption_percent": 0.0}, "structure": {"origin_choice": 2, "cell": {"a": 5.606, "c": 10.978}, "sites": [["Fr", "2a", 0.75, 0.25, 0], ["Fr", "2c", 0.25, 0.25, 0.3441], ["I", "2c", 0.25, 0.25, 0.7098], ["F", "2c", 0.25, 0.25, 0.0913]], "relaxed_in": "r²SCAN+rVV10", "starting_structure": "a guess, made by putting other elements into another crystal's structure, with its cell estimated from like compounds, by learned potentials and a fit to DFT's volumes"}, "ground_state": {"method": "r²SCAN+rVV10", "program": "dft", "energy_above_hull_meV_per_atom": 20, "magnetic_order": "none"}, "notes_on_the_results": {"notes": ["Every transition is moved up by 0.42 eV, which without the coupling would make the least direct gap 4.66 eV, as in HSE06. The coupling narrows r²SCAN's least direct gap by 0.34 eV, to 3.89 eV, which the shift makes 4.31 eV. It narrows r²SCAN's band gap by 0.35 eV, and the same change turns the 4.66 eV in HSE06 into 4.31 eV.", "The polarisations' onsets lie close together: their spread, from where one reaches 1 per μm to where all do, is 0.03 eV.", "Up to 11 eV, the mean ε₂, smoothed by 0.1 eV, has peaks of 2.0 at 6.0 eV, 2.9 at 6.9 eV, 3.3 at 7.9 eV and 3.3 at 10.7 eV.", "Without the coupling, by the same functional and shift, absorption would reach 1 per μm at 4.70 eV, which is 0.04 eV above its band gap of 4.66 eV; the index at 589 nm would be 1.74; the Abbe number would be 31.2; a film's efficiency would be 0.0%."]}, "run_times": {"this_property": ["r²SCAN single point, 2 runs (8 atoms): 20 s (36 k-points) and 29 s (128 k-points) on 4 vCPUs (Intel Xeon).", "r²SCAN single point with band energies, 2 runs (8 atoms, 36 k-points): 21 s (bands at 10 k-points) and 32 s (bands at 26 k-points) on 4 vCPUs (Intel Xeon).", "HSE06 single point with band energies (8 atoms, 18 k-points, bands at 4 k-points): 15 s on 16 vCPUs (Intel Xeon).", "r²SCAN+SOC single point with band energies (8 atoms, 36 k-points, with a search for the band edges over many further k-points): 3.2 min on 16 vCPUs (Intel Xeon).", "r²SCAN+SOC single point with independent-particle optics (8 atoms, 75 k-points, 4,800-point k-mesh for the optics, 116 empty bands): 60 min on 32 vCPUs (Intel Xeon).", "r²SCAN single point with independent-particle optics (8 atoms, 75 k-points, 4,800-point k-mesh for the optics, 58 empty bands): 5.7 min on 16 vCPUs (Intel Xeon).", "r²SCAN single point with independent-particle optics (8 atoms, 75 k-points, 58 empty bands, k·p interpolation between the k-points): 5.1 min on 4 vCPUs (Intel Xeon).", "Together these used 35 vCPU-hours."]}}